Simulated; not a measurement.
{"material": "Immm Nb₃B₄(001) on Fddd TiSi₂(111)", "family": "joints between two conductors", "design": {"substrate": "TiSi2", "film": "Nb3B4", "fit": 1}, "method": "One abrupt interface between two stoichiometric slabs in vacuum, at 0 K, with the film strained to the substrate. Indices are on the axes of each space group's standard setting. Each crystal was relaxed beforehand in r²SCAN+rVV10 in VASP. The learned potential PET-MAD ranked its faces and endings, and with D3 chose the arrangement, and but for magnetic metals and some other magnets set the film's thinning and inner displacements and each slab's far face, which DFT holds as they are. r²SCAN+rVV10 in our DFT code (PAW, 480 eV, dipole correction) relaxed up to 6 Å on each side of the interface, and the same atoms of each slab alone, for up to three pairs of endings. The values are those of the pair with the highest work of separation less the cost of its two cuts, which is the potential's less what the bare slabs gain in DFT.", "check_against_measurements": {"summary": "The works were compared with published values for 30 pairs. The 6 pairs of solid elements, whose values rest on estimated surface energies, were 0.27 J/m² off (root mean square), but the 24 of a metal on a carbide, nitride or boride, mostly measured as liquid drops and then raised by 28% (the median by which the solid metals' calculated surface energies exceed their liquids' measured surface tensions), were 1.3 J/m² too high on average, and their differences hardly beat predicting none (1.15 against 1.26 J/m²). The work functions of 41 faces, nearly all of elements, were 0.31 eV off, and 0.11 eV too low on average. Works between other compounds, and the distance, are unchecked. About a fifth of the library was added after this comparison: most of its magnets, ordered alloys and semimetals, every crystal of over 24 atoms, and those with Pr, Nd or a noble gas.", "properties": {"work of separation": {"bar": "missed, with an error in a change of 1.18 J/m², against a bar of 0.45 and 1.44 for predicting no change", "least_change_taken_as_resolved": "1.45 J/m²"}, "contact potential": {"bar": "missed, with an error in a change of 0.41 eV, against a bar of 0.30 and 0.82 for predicting no change", "least_change_taken_as_resolved": "0.45 eV"}}}, "warnings": ["Nothing tests how far the two crystals would react in time, or whether this interface could be grown. Other faces, endings or oxygen contents can give very different values."], "caution": "Some of these results are doubtful; see the notes after them.", "substrate": {"formula": "TiSi2", "space_group": "Fddd", "lattice_lengths_A": [4.777, 8.226, 8.508], "face": "(111)", "cells_in_the_ending": 1, "outer_planes_before_relaxing": "Si, Si at 0.9 Å, Ti at 1.3 Å, Ti at 2.2 Å (the cut goes through a plane of Si₂, and leaves it partly filled, with Si)", "on_the_relaxed_bare_face": "each element's outermost atom lies at a depth of 0.0 Å for Si and 0.9 Å for Ti", "bare_work_function_eV": 4.57}, "film": {"formula": "Nb3B4", "space_group": "Immm", "lattice_lengths_A": [3.141, 3.298, 14.069], "face": "(001)", "cells_in_the_ending": 1, "outer_planes_before_relaxing": "Nb, B at 0.7 Å, B at 1.7 Å, Nb at 2.6 Å", "on_the_relaxed_bare_face": "each element's outermost atom lies at a depth of 0.0 Å for Nb and 0.7 Å for B", "note": "The lattice lengths are the unstrained crystal's, and the bare levels the strained film's.", "bare_work_function_eV": 4.16}, "fit": "11 cells of Nb₃B₄(001) on 5 of TiSi₂(111), with [3-10] along [11-2], in 112.5 Å² and 274 atoms; the film is strained by +2.5% and −3.8% in the plane and +0.2% along its normal", "values": {"work_of_separation_J_per_m2": 3.79, "shortest_distance_across_A": 2.09, "contact_potential_eV": -0.41}, "standard_errors": {}, "definitions": {"work_of_separation_J_per_m2": "The energy to part the interface into two relaxed slabs, with the film still strained.", "shortest_distance_across_A": "The shortest distance between an atom of the substrate and one of the film.", "contact_potential_eV": "The film's work function less the substrate's, on the bare faces that join."}, "search": ["the learned potential PET-MAD, with D3's dispersion, relaxed 32 placings, and has a work of separation of 4.12 J/m² for this one", "TiSi₂ ends, before relaxing and in one cell of its face, in Si, Si at 0.9 Å, Ti at 1.3 Å, Ti at 2.2 Å (the cut goes through a plane of Si₂, and leaves it partly filled, with Si)", "Nb₃B₄ ends, before relaxing and in one cell of its face, in Nb, B at 0.7 Å, B at 1.7 Å, Nb at 2.6 Å"], "other_endings": [], "bonding": "shortest distance across 2.09 Å (B–Si, the film's atom first); contacts within 1.17 times their covalent radii and 0.7 Å of both atoms' shortest: B–Si 2.7 per nm² at 2.09–2.25 Å, Nb–Si 24.0 per nm² at 2.47–2.90 Å, Nb–Ti 4.4 per nm² at 2.86–3.12 Å", "structure": {"cell_A": [[-2.357, 9.458, 0.0], [-10.712, -4.729, 0.0], [0.0, 0.0, 40.96]], "symbols": "Si Si Ti Ti Si Si Si Si Ti Ti Si Si Si Si Ti Ti Si Si Si Si Ti Ti Si Si Si Si Ti Ti Si Si Si Si Ti Ti Si Si Si Si Ti Ti Si Si Si Si Ti Ti Si Si Si Si Ti Ti Si Si Si Si Ti Ti Si Si Si Si Ti Ti Si Si Si Si Ti Ti Si Si Si Si Ti Ti Si Si Si Si Ti Ti Si Si Si Si Ti Ti Si Si Si Si Ti Ti Si Si Si Si Ti Ti Si Si Si Si Ti Ti Si Si Si Si Ti Ti Si Si Si Si Ti Ti Si Si Nb B B Nb B B Nb Nb B B Nb B B Nb Nb B B Nb B B Nb Nb B B Nb B B Nb Nb B B Nb B B Nb Nb B B Nb B B Nb Nb B B Nb B B Nb Nb B B Nb B B Nb Nb B B Nb B B Nb Nb B B Nb B B Nb Nb B B Nb B B Nb Nb B B Nb B B Nb Nb B B Nb B B Nb Nb B B Nb B B Nb Nb B B Nb B B Nb Nb B B Nb B B Nb Nb B B Nb B B Nb Nb B B Nb B B Nb Nb B B Nb B B Nb Nb B B Nb B B Nb Nb B B Nb B B Nb Nb B B Nb B B Nb", "substrate_atoms": 120, "positions_from_the_learned_potential_A": [[-7.12, -0.76, 6.64], [-4.62, 2.03, 7.22], [-8.25, 4.31, 7.56], [-7.08, 1.54, 8.36], [-5.83, 3.76, 8.97], [-4.67, 0.94, 9.7], [-8.29, 3.17, 9.98], [-7.14, 0.41, 10.95], [-5.88, 2.58, 11.26], [-8.27, 4.51, 12.17], [-8.25, 1.99, 12.49], [-5.87, 3.9, 13.42], [-5.94, 1.4, 13.7], [-8.31, 3.32, 14.63], [-8.29, 0.79, 14.95], [-5.91, 2.71, 15.87], [-5.88, 0.19, 16.2], [-8.22, 2.17, 17.09], [-7.11, 4.35, 17.37], [-5.99, 1.56, 18.3], [-4.73, 3.75, 18.8], [-8.31, 0.96, 19.37], [-7.11, 3.2, 19.97], [-6.37, 0.43, 20.75], [-5.92, 3.97, 6.64], [-3.42, 6.76, 7.22], [-4.69, -0.42, 7.56], [-5.88, 6.27, 8.36], [-2.27, -0.97, 8.97], [-3.47, 5.67, 9.7], [-4.74, -1.56, 9.98], [-5.94, 5.14, 10.95], [-4.68, 7.31, 11.26], [-4.71, -0.22, 12.17], [-7.05, 6.72, 12.49], [-2.32, -0.83, 13.42], [-4.74, 6.13, 13.7], [-4.76, -1.41, 14.63], [-7.09, 5.52, 14.95], [-4.71, 7.46, 15.85], [-4.65, 4.86, 16.11], [-7.08, 6.86, 17.09], [-3.6, -0.37, 17.39], [-4.85, 6.24, 17.98], [-3.53, 8.39, 18.77], [-7.13, 5.68, 19.5], [-5.92, 7.87, 19.83], [-4.61, 5.99, 20.17], [-2.36, -0.76, 6.64], [-10.58, -2.7, 7.22], [-3.5, 4.31, 7.56], [-2.32, 1.54, 8.36], [-1.08, 3.76, 8.97], [-10.62, -3.79, 9.7], [-3.54, 3.17, 9.98], [-2.38, 0.41, 10.95], [-1.13, 2.58, 11.26], [-3.52, 4.51, 12.17], [-3.49, 1.99, 12.49], [-1.12, 3.9, 13.42], [-1.18, 1.4, 13.7], [-3.56, 3.32, 14.63], [-3.54, 0.79, 14.95], [-1.18, 2.71, 15.91], [-1.14, 0.2, 16.27], [-3.5, 2.12, 17.2], [-2.36, 4.31, 17.53], [-1.29, 1.47, 18.48], [-10.73, -0.98, 18.74], [-3.76, 0.84, 19.61], [-2.77, 2.98, 20.5], [-2.43, 8.9, 20.97], [-1.16, 3.97, 6.64], [-9.38, 2.03, 7.22], [-2.3, 9.04, 7.56], [-11.83, 1.54, 8.36], [-10.59, 3.76, 8.97], [-9.42, 0.94, 9.7], [-2.34, 7.9, 9.98], [-11.9, 0.41, 10.95], [-10.64, 2.58, 11.26], [-2.32, 9.24, 12.17], [-2.3, 6.72, 12.49], [-10.63, 3.9, 13.42], [-10.69, 1.4, 13.7], [-2.36, 8.04, 14.63], [-2.34, 5.52, 14.95], [-10.68, 2.71, 15.86], [-10.67, 0.18, 16.16], [-2.24, 6.81, 17.19], [-11.91, 4.36, 17.36], [-10.58, 1.52, 18.22], [-9.4, 3.81, 18.69], [-2.17, 5.58, 19.74], [-11.61, 3.1, 19.68], [-10.29, 0.73, 20.76], [-10.68, 3.97, 6.64], [-8.18, 6.76, 7.22], [-9.45, -0.42, 7.56], [-8.28, -3.19, 8.36], [-7.03, -0.97, 8.97], [-8.22, 5.67, 9.7], [-9.49, -1.56, 9.98], [-10.7, 5.14, 10.95], [-7.08, -2.15, 11.26], [-9.47, -0.22, 12.17], [-9.45, -2.74, 12.49], [-7.07, -0.83, 13.42], [-9.49, 6.13, 13.7], [-9.51, -1.41, 14.63], [-9.49, -3.94, 14.95], [-7.12, -2.02, 15.85], [-9.43, 4.89, 16.15], [-9.49, -2.58, 17.11], [-8.38, -0.32, 17.25], [-9.48, 6.24, 18.19], [-5.91, -1.01, 18.7], [-9.52, -3.71, 19.5], [-8.37, -1.5, 19.4], [-6.98, -3.02, 20.69], [-6.34, 3.25, 34.32], [-8.18, 1.96, 33.61], [-8.01, 3.46, 32.68], [-6.5, 1.74, 31.78], [-8.35, 0.45, 30.87], [-4.83, 1.53, 29.92], [-6.67, 0.24, 29.19], [-8.18, 1.96, 27.34], [-6.34, 3.24, 26.61], [-6.5, 1.73, 25.66], [-4.67, 3.05, 24.77], [-6.49, 1.73, 23.83], [-6.63, 0.23, 22.89], [-4.73, 1.65, 22.19], [-9.69, 3.68, 34.32], [-11.53, 2.39, 33.61], [-11.36, 3.89, 32.68], [-9.85, 2.17, 31.78], [-11.7, 0.88, 30.87], [-8.18, 1.96, 29.92], [-10.02, 0.67, 29.19], [-11.53, 2.39, 27.34], [-9.68, 3.67, 26.61], [-9.84, 2.16, 25.67], [-8.0, 3.45, 24.75], [-9.85, 2.15, 23.87], [-10.02, 0.65, 22.95], [-8.18, 1.95, 22.08], [-6.67, 0.24, 34.32], [-8.51, -1.05, 33.61], [-8.34, 0.45, 32.68], [-6.83, -1.27, 31.78], [-8.68, -2.56, 30.87], [-5.16, -1.48, 29.92], [-7.0, -2.77, 29.19], [-8.51, -1.05, 27.34], [-6.67, 0.23, 26.6], [-6.83, -1.27, 25.64], [-4.99, 0.02, 24.73], [-6.82, -1.28, 23.79], [-6.98, -2.79, 22.9], [-5.09, -1.5, 22.0], [-10.02, 0.67, 34.32], [-1.15, 4.11, 33.61], [-11.69, 0.88, 32.68], [-10.18, -0.84, 31.78], [-1.31, 2.6, 30.87], [-8.51, -1.05, 29.92], [-10.35, -2.34, 29.19], [-1.15, 4.11, 27.34], [-10.01, 0.66, 26.62], [-10.17, -0.84, 25.67], [-8.32, 0.44, 24.72], [-10.16, -0.85, 23.85], [-10.34, -2.35, 22.97], [-8.53, -1.07, 22.03], [-2.66, 5.83, 34.32], [-4.5, 4.54, 33.61], [-4.33, 6.04, 32.68], [-2.82, 4.32, 31.78], [-4.66, 3.03, 30.87], [-1.15, 4.11, 29.92], [-2.99, 2.82, 29.19], [-4.5, 4.54, 27.34], [-2.66, 5.83, 26.63], [-2.83, 4.33, 25.69], [-11.69, 0.88, 24.76], [-2.82, 4.34, 23.88], [-2.97, 2.86, 22.99], [-1.16, 4.1, 22.19], [-6.01, 6.26, 34.32], [-7.85, 4.97, 33.61], [-7.68, 6.47, 32.68], [-6.17, 4.75, 31.78], [-8.01, 3.46, 30.87], [-4.5, 4.54, 29.92], [-6.34, 3.25, 29.19], [-7.85, 4.97, 27.34], [-6.02, 6.26, 26.62], [-6.18, 4.75, 25.68], [-4.36, 6.05, 24.76], [-6.18, 4.75, 23.85], [-6.32, 3.25, 22.98], [-4.49, 4.54, 22.16], [-7.0, -2.77, 34.32], [-11.2, 5.4, 33.61], [-8.67, -2.56, 32.68], [-9.52, 5.18, 31.78], [-11.36, 3.89, 30.87], [-7.85, 4.97, 29.92], [-9.69, 3.68, 29.19], [-11.2, 5.4, 27.34], [-7.0, -2.77, 26.61], [-9.51, 5.18, 25.67], [-7.69, 6.47, 24.73], [-9.5, 5.17, 23.86], [-9.69, 3.65, 22.99], [-7.86, 4.86, 22.12], [-10.35, -2.34, 34.32], [-1.48, 1.1, 33.61], [-1.31, 2.6, 32.68], [-10.52, -3.85, 31.78], [-1.64, -0.41, 30.87], [-11.2, 5.4, 29.92], [-2.33, 8.84, 29.19], [-1.48, 1.1, 27.34], [-10.34, -2.34, 26.62], [-10.52, -3.84, 25.68], [-8.65, -2.56, 24.74], [-10.53, -3.83, 23.87], [-2.36, 8.84, 23.02], [-11.19, 5.33, 22.2], [-2.99, 2.82, 34.32], [-4.83, 1.53, 33.61], [-4.66, 3.03, 32.68], [-3.15, 1.31, 31.78], [-5.0, 0.02, 30.87], [-1.48, 1.1, 29.92], [-3.32, -0.19, 29.19], [-4.83, 1.53, 27.34], [-2.99, 2.82, 26.63], [-3.16, 1.32, 25.68], [-1.31, 2.61, 24.77], [-3.14, 1.33, 23.87], [-3.32, -0.16, 22.96], [-1.51, 1.18, 22.13], [-2.33, 8.83, 34.32], [-4.17, 7.55, 33.61], [-1.64, -0.41, 32.68], [-2.49, 7.33, 31.78], [-4.33, 6.04, 30.87], [-11.53, 2.39, 29.92], [-2.66, 5.83, 29.19], [-4.17, 7.55, 27.34], [-2.33, 8.84, 26.62], [-2.5, 7.33, 25.68], [-11.36, 3.89, 24.78], [-2.53, 7.33, 23.89], [-2.68, 5.84, 22.99], [-11.57, 2.39, 22.24], [-3.32, -0.19, 34.32], [-5.16, -1.48, 33.61], [-4.99, 0.02, 32.68], [-5.84, 7.76, 31.78], [-7.68, 6.47, 30.87], [-4.17, 7.55, 29.92], [-6.01, 6.26, 29.19], [-5.16, -1.48, 27.34], [-3.32, -0.19, 26.62], [-5.86, 7.77, 25.67], [-1.67, -0.39, 24.74], [-5.86, 7.77, 23.84], [-6.04, 6.24, 22.97], [-4.23, 7.57, 22.13]], "relaxed_positions_A": [[-7.12, -0.76, 6.64], [-4.62, 2.03, 7.22], [-8.25, 4.31, 7.56], [-7.08, 1.54, 8.36], [-5.83, 3.76, 8.97], [-4.67, 0.94, 9.7], [-8.29, 3.17, 9.98], [-7.14, 0.41, 10.95], [-5.88, 2.58, 11.26], [-8.27, 4.51, 12.17], [-8.25, 1.99, 12.49], [-5.87, 3.9, 13.42], [-5.94, 1.4, 13.7], [-8.31, 3.32, 14.63], [-8.29, 0.79, 14.95], [-5.93, 2.7, 15.87], [-5.89, 0.19, 16.19], [-8.26, 2.16, 17.08], [-7.13, 4.34, 17.38], [-6.01, 1.55, 18.33], [-4.75, 3.72, 18.8], [-8.34, 0.98, 19.41], [-7.21, 3.22, 19.96], [-6.35, 0.48, 20.76], [-5.92, 3.97, 6.64], [-3.42, 6.76, 7.22], [-4.69, -0.42, 7.56], [-5.88, 6.27, 8.36], [-2.27, -0.97, 8.97], [-3.47, 5.67, 9.7], [-4.74, -1.56, 9.98], [-5.94, 5.14, 10.95], [-4.68, 7.31, 11.26], [-4.71, -0.22, 12.17], [-7.05, 6.72, 12.49], [-2.32, -0.83, 13.42], [-4.74, 6.13, 13.7], [-4.76, -1.41, 14.63], [-7.09, 5.52, 14.95], [-4.72, 7.46, 15.87], [-4.68, 4.88, 16.1], [-7.06, 6.86, 17.11], [-3.6, -0.37, 17.42], [-4.75, 6.22, 18.03], [-3.55, 8.41, 18.79], [-7.14, 5.67, 19.52], [-5.94, 7.89, 19.91], [-4.72, 5.95, 20.26], [-2.36, -0.76, 6.64], [-10.58, -2.7, 7.22], [-3.5, 4.31, 7.56], [-2.32, 1.54, 8.36], [-1.08, 3.76, 8.97], [-10.62, -3.79, 9.7], [-3.54, 3.17, 9.98], [-2.38, 0.41, 10.95], [-1.13, 2.58, 11.26], [-3.52, 4.51, 12.17], [-3.49, 1.99, 12.49], [-1.12, 3.9, 13.42], [-1.18, 1.4, 13.7], [-3.56, 3.32, 14.63], [-3.54, 0.79, 14.95], [-1.2, 2.71, 15.92], [-1.14, 0.21, 16.27], [-3.54, 2.12, 17.19], [-2.37, 4.32, 17.54], [-1.29, 1.49, 18.5], [-10.74, -0.98, 18.82], [-3.79, 0.85, 19.63], [-2.82, 3.0, 20.61], [-2.43, 8.9, 21.01], [-1.16, 3.97, 6.64], [-9.38, 2.03, 7.22], [-2.3, 9.04, 7.56], [-11.83, 1.54, 8.36], [-10.59, 3.76, 8.97], [-9.42, 0.94, 9.7], [-2.34, 7.9, 9.98], [-11.9, 0.41, 10.95], [-10.64, 2.58, 11.26], [-2.32, 9.24, 12.17], [-2.3, 6.72, 12.49], [-10.63, 3.9, 13.42], [-10.69, 1.4, 13.7], [-2.36, 8.04, 14.63], [-2.34, 5.52, 14.95], [-10.69, 2.71, 15.86], [-10.67, 0.18, 16.16], [-2.29, 6.83, 17.16], [-11.9, 4.37, 17.35], [-10.63, 1.5, 18.23], [-9.46, 3.77, 18.66], [-2.27, 5.6, 19.75], [-11.66, 3.07, 19.66], [-10.31, 0.74, 20.8], [-10.68, 3.97, 6.64], [-8.18, 6.76, 7.22], [-9.45, -0.42, 7.56], [-8.28, -3.19, 8.36], [-7.03, -0.97, 8.97], [-8.22, 5.67, 9.7], [-9.49, -1.56, 9.98], [-10.7, 5.14, 10.95], [-7.08, -2.15, 11.26], [-9.47, -0.22, 12.17], [-9.45, -2.74, 12.49], [-7.07, -0.83, 13.42], [-9.49, 6.13, 13.7], [-9.51, -1.41, 14.63], [-9.49, -3.94, 14.95], [-7.13, -2.02, 15.86], [-9.44, 4.9, 16.14], [-9.52, -2.55, 17.11], [-8.33, -0.33, 17.28], [-9.51, 6.22, 18.21], [-5.95, -1.04, 18.73], [-9.51, -3.74, 19.51], [-8.39, -1.48, 19.49], [-6.97, -3.06, 20.69], [-6.33, 3.25, 34.45], [-8.17, 1.96, 33.74], [-8.0, 3.47, 32.8], [-6.5, 1.75, 31.9], [-8.34, 0.46, 30.99], [-4.82, 1.54, 30.04], [-6.66, 0.25, 29.32], [-8.17, 1.97, 27.46], [-6.33, 3.25, 26.71], [-6.49, 1.75, 25.76], [-4.65, 3.05, 24.88], [-6.48, 1.74, 23.91], [-6.63, 0.24, 22.98], [-4.73, 1.62, 22.27], [-9.68, 3.68, 34.45], [-11.52, 2.39, 33.74], [-11.35, 3.9, 32.8], [-9.85, 2.18, 31.9], [-11.69, 0.89, 30.99], [-8.17, 1.97, 30.04], [-10.01, 0.68, 29.32], [-11.52, 2.4, 27.46], [-9.67, 3.69, 26.71], [-9.84, 2.18, 25.77], [-8.0, 3.45, 24.85], [-9.85, 2.18, 23.93], [-10.01, 0.67, 23.03], [-8.18, 1.94, 22.14], [-6.66, 0.24, 34.45], [-8.5, -1.04, 33.74], [-8.34, 0.46, 32.8], [-6.83, -1.26, 31.9], [-8.67, -2.55, 30.99], [-5.15, -1.47, 30.04], [-6.99, -2.76, 29.32], [-8.5, -1.04, 27.46], [-6.66, 0.24, 26.7], [-6.82, -1.26, 25.74], [-4.98, 0.03, 24.83], [-6.82, -1.26, 23.86], [-6.97, -2.78, 22.99], [-5.11, -1.49, 22.08], [-10.01, 0.67, 34.45], [-1.14, 4.11, 33.74], [-11.69, 0.89, 32.8], [-10.18, -0.83, 31.9], [-1.31, 2.61, 30.99], [-8.5, -1.04, 30.04], [-10.34, -2.33, 29.32], [-1.14, 4.12, 27.46], [-10.0, 0.68, 26.71], [-10.16, -0.83, 25.77], [-8.32, 0.45, 24.83], [-10.16, -0.84, 23.92], [-10.34, -2.34, 23.04], [-8.53, -1.06, 22.1], [-2.65, 5.83, 34.45], [-4.49, 4.54, 33.74], [-4.32, 6.05, 32.8], [-2.81, 4.33, 31.9], [-4.66, 3.04, 30.99], [-1.14, 4.11, 30.04], [-2.98, 2.83, 29.32], [-4.49, 4.55, 27.46], [-2.65, 5.84, 26.73], [-2.82, 4.34, 25.79], [-11.68, 0.89, 24.87], [-2.81, 4.35, 23.96], [-2.96, 2.86, 23.07], [-1.17, 4.12, 22.26], [-6.0, 6.26, 34.45], [-7.84, 4.97, 33.74], [-7.67, 6.48, 32.8], [-6.16, 4.76, 31.9], [-8.01, 3.47, 30.99], [-4.49, 4.54, 30.04], [-6.33, 3.26, 29.32], [-7.84, 4.98, 27.46], [-6.0, 6.27, 26.71], [-6.17, 4.76, 25.77], [-4.35, 6.06, 24.85], [-6.17, 4.75, 23.92], [-6.31, 3.25, 23.05], [-4.46, 4.54, 22.27], [-6.99, -2.76, 34.45], [-11.19, 5.4, 33.74], [-8.67, -2.55, 32.8], [-9.51, 5.19, 31.9], [-11.36, 3.9, 30.99], [-7.84, 4.97, 30.04], [-9.68, 3.69, 29.32], [-11.19, 5.41, 27.46], [-6.99, -2.76, 26.7], [-9.51, 5.19, 25.76], [-7.68, 6.48, 24.83], [-9.49, 5.18, 23.93], [-9.69, 3.67, 23.04], [-7.84, 4.89, 22.19], [-10.34, -2.33, 34.45], [-1.47, 1.1, 33.74], [-1.3, 2.61, 32.8], [-10.51, -3.84, 31.9], [-1.64, -0.4, 30.99], [-11.19, 5.4, 30.04], [-2.32, 8.84, 29.32], [-1.47, 1.11, 27.46], [-10.34, -2.33, 26.72], [-10.51, -3.83, 25.77], [-8.66, -2.55, 24.85], [-10.53, -3.82, 23.94], [-2.36, 8.85, 23.1], [-11.19, 5.37, 22.26], [-2.98, 2.82, 34.45], [-4.82, 1.53, 33.74], [-4.65, 3.04, 32.8], [-3.15, 1.32, 31.9], [-4.99, 0.03, 30.99], [-1.47, 1.11, 30.04], [-3.31, -0.18, 29.32], [-4.82, 1.54, 27.46], [-2.98, 2.83, 26.73], [-3.15, 1.32, 25.78], [-1.29, 2.61, 24.87], [-3.13, 1.33, 23.95], [-3.31, -0.16, 23.04], [-1.51, 1.18, 22.21], [-2.32, 8.84, 34.45], [-4.16, 7.55, 33.74], [-1.64, -0.4, 32.8], [-2.48, 7.34, 31.9], [-4.33, 6.05, 30.99], [-11.52, 2.4, 30.04], [-2.65, 5.84, 29.32], [-4.16, 7.56, 27.46], [-2.32, 8.85, 26.72], [-2.49, 7.34, 25.78], [-11.36, 3.9, 24.88], [-2.51, 7.34, 23.96], [-2.66, 5.85, 23.07], [-11.57, 2.41, 22.3], [-3.31, -0.18, 34.45], [-5.15, -1.47, 33.74], [-4.99, 0.03, 32.8], [-5.83, 7.77, 31.9], [-7.68, 6.48, 30.99], [-4.16, 7.55, 30.04], [-6.0, 6.27, 29.32], [-5.15, -1.47, 27.46], [-3.32, -0.18, 26.71], [-5.85, 7.77, 25.77], [-1.66, -0.39, 24.86], [-5.85, 7.78, 23.9], [-6.04, 6.25, 23.04], [-4.21, 7.56, 22.2]], "largest_force_eV_per_A": 0.079}, "notes_on_the_results": {"warnings": ["The joined cell has rearranged, moving an atom of Si in TiSi₂ by 1.4 Å, and another search could end elsewhere."]}, "run_times": ["structure search with the learned potential PET-MAD and D3 (274 atoms): 544 s on 16 vCPUs (AMD EPYC).", "r²SCAN+rVV10 relaxation of a slab in our DFT code, 3 runs (120 to 274 atoms): 119 to 1,012 s each on 16 vCPUs (Intel Xeon).", "r²SCAN+rVV10 single point of a slab in our DFT code (274 atoms): 352 s on 60 vCPUs (AMD EPYC).", "r²SCAN+rVV10 single point of a slab in our DFT code, 2 runs (120 to 154 atoms): 98 to 291 s each on 16 vCPUs (Intel Xeon)."]}